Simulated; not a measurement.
{"step": "CH3CH2OH* → CH2CH2OH* + H*", "covered_by": "Me-amd*, 4 in the cell, or 2.5 a nm²", "abbreviations": {"Me-amd": "N,N'-dimethylacetamidinate, C4H9N2"}, "face": "Ir(111)", "about": "Part of a network of reactions for the thermal atomic layer deposition of Ir on itself. The slab was cut from the crystal at rev-vdW-DF2's lattice (a = 3.859 Å), and is 11.1 Å thick, with its lowest 67% of atoms held. In rev-vdW-DF2's tests of this slab with Cl, CO and an adatom, a finer k-mesh than the energies' moved an energy of adsorption by up to 0.02 eV (1.0%), a wider cell (where the site was the same) by 0.05 eV (2.3%), and more held layers by 0.06 eV (2.9%), where the percentages are of those energies' mean size.", "method": "Plane-wave PAW DFT in our DFT code. rev-vdW-DF2 made the structures and vibrations, from starts that learned potentials proposed, and r²SCAN+rVV10, optB88-vdW and RPBE are single points on those structures. optB88-vdW is close kin to rev-vdW-DF2, so their agreement shows little. RPBE has no dispersion, so it binds large fragments too weakly, to the slab and to each other. A star marks what is adsorbed. Energies are electronic, with no zero-point energy unless they say so. PET-MAD ran with D3 dispersion. The slab is Ir150, with its lowest 100 atoms held, in a cell of 1.61 nm² by 30 Å, with a dipole correction. Its k-mesh is 2×2 shifted for structures and 3×3 shifted for energies, which are extrapolated from a Gaussian smearing of 0.2 eV. Each energy had a search for lower electronic states. rev-vdW-DF2's also tested for a magnet, and the other methods have spin only where it found one. In a bond or a structure the slab's atoms are marked (s) and the layer's (l), and z is from the slab's highest atom under the layer alone. Atoms count as bonded within 1.22 times the sum of their covalent radii plus 0.1 Å, and hollows of different stacking aren't told apart. Wavenumbers are with the slab held still, so by the reduced mass the stretch of a bond to one of its atoms is too low, by up to about half where that atom is much the lighter. The layer is held still too, so the stretch of a heavy atom's bond to one of its light atoms can be several times too low. The layer's copies are spectators, and whatever the equation names is added to them. Every structure has that same count, which stay whole on the slab but are arranged anew, and its energy is taken against the layer alone, as its own search arranged it, which needn't be the lowest way. What is added can squeeze the spectators into the rest of a small cell, which can cost more than on a wide face at this coverage. Only a metal atom that is added, bare or in a complex, may bond to spectators, and not if one of its ligands is their like. Any other bond to one counts as another species, and so as another step. Whether such a layer would form, or last at a process's temperature, isn't tested here. Each reactant and product is at its lowest found, in a cell of its own with the whole layer.", "the_layer_alone_in_rev-vdW-DF2": {"copies_by_their_bonds": {"N to 1 Ir (×2)": 4}}, "search": "The learned potential PET-MAD began 18 scans and 40 guesses with the bonds half made, tried tops in 64 further arrangements of the spectators, and refined the lowest. DFT tried 3 of its lowest paths, and a lower one may exist. Moves between sites, of the spectators too, are taken to be faster than the step.", "known_errors": ["Against 15 barriers of small molecules on Ru, Rh, Ir and NiAl, derived from measurements (three are those of functionals that match molecular beams, one of them RPBE), the mean absolute error was 0.41 eV (46% of the mean size) in rev-vdW-DF2, 0.50 (55%) in r²SCAN+rVV10, 0.35 (39%) in optB88-vdW and 0.16 (18%) in RPBE. On average rev-vdW-DF2 put the 7 from the gas 0.56 eV (77%) too low, the 5 splittings on the surface 0.29 eV (31%) too low and the 3 recombinations 0.28 eV (22%) too high. In rev-vdW-DF2, 29 differences between them of over 0.2 eV (0.87 on average) were 58% off, and 86% had the right sign. So rev-vdW-DF2 missed our pass mark (0.2 eV and 25%, with differences under 50% off and 85% right in sign). RPBE met it. Trends between faces are barely tested. No measured case had a halogen, a precursor or a large ligand, or was on Mo or a silicide.", "That check is of clean faces. Among spectators only two values were checked, water's binding among O on Ru and CO's barrier to burning among O on Rh (with 0.44 of a layer, against the measured 0.5), and the mean absolute error was 0.18 eV (20% of the mean size) in rev-vdW-DF2, 0.33 (37%) in r²SCAN+rVV10, 0.18 (21%) in optB88-vdW and 0.27 (30%) in RPBE. These are too few for a pass.", "A lower arrangement may exist. A fragment that is no step's reactant has seldom had such a start.", "Of 161 random states and tops on covered faces, a search twice as long from another seed found one lower by over 0.1 eV for 29 (18%), by 1.12 eV at most, and only a higher one for 25. It found one for 1 of the 2 that had none.", "In 14 random cases with no spin in the narrower cells, VASP's r²SCAN+rVV10 gave the saddles' heights over their two ends within 0.008 eV of this program's on average (1.0% of their mean size), and 0.04 eV at worst."], "outcome": "The top is a saddle that was converged on DFT's forces, with a negative curvature along its mode. DFT relaxations from its two sides gave the structures before and after it. Those could stop at 0.05 eV/Å, so either may be a shelf and no true minimum.", "top_above_the_reactants_eV": {"covered": {"rev-vdW-DF2": 1.04, "r²SCAN+rVV10": 0.95, "optB88-vdW": 1.18, "RPBE": 1.45, "range": "0.50 eV, 43% of their mean size (0.23 eV without RPBE)"}, "clean": {"rev-vdW-DF2": 0.63, "r²SCAN+rVV10": 0.55, "optB88-vdW": 0.74, "RPBE": 0.9}}, "top_above_the_free_molecule_eV": {"covered": {"rev-vdW-DF2": 0.24, "r²SCAN+rVV10": 0.06, "optB88-vdW": 0.23, "RPBE": 1.54, "range": "1.48 eV, 286% of their mean size (0.18 eV without RPBE)", "signs": "agree"}, "clean": {"rev-vdW-DF2": -0.16, "r²SCAN+rVV10": -0.45, "optB88-vdW": -0.08, "RPBE": 0.93}}, "top_above_the_products_eV": {"covered": {"rev-vdW-DF2": 0.87, "r²SCAN+rVV10": 1.01, "optB88-vdW": 0.9, "RPBE": 0.52, "range": "0.49 eV, 59% of their mean size (0.14 eV without RPBE)"}, "clean": {"rev-vdW-DF2": 0.86, "r²SCAN+rVV10": 0.91, "optB88-vdW": 0.91, "RPBE": 0.83}}, "reaction_energy_eV": {"covered": {"rev-vdW-DF2": 0.17, "r²SCAN+rVV10": -0.06, "optB88-vdW": 0.28, "RPBE": 0.94, "range": "1.00 eV, 276% of their mean size (0.34 eV without RPBE)", "signs": "differ"}, "clean": {"rev-vdW-DF2": -0.23, "r²SCAN+rVV10": -0.36, "optB88-vdW": -0.16, "RPBE": 0.07}}, "rise_of_the_top_from_the_clean_face_eV": {"rev-vdW-DF2": 0.4, "r²SCAN+rVV10": 0.51, "optB88-vdW": 0.31, "RPBE": 0.61, "range": "0.30 eV, 66% of their mean size (0.20 eV without RPBE)", "signs": "agree"}, "rates": {"about": "By transition-state theory, at kT/h over the highest in free energy of the top and the two sides, with no tunnelling, diffusion or count of equivalent paths. Where two fragments meet, a constant is per site, and is to be multiplied by both coverages. The adsorbate's atoms vibrate harmonically on a rigid slab, with imaginary modes and those under 50 cm⁻¹ raised to that, which understates the entropy of what is loosely bound. They leave out the layer's own vibrations and the entropy of its arrangements.", "°C": [200, 300, 400], "forward": {"rev-vdW-DF2_zero_point_change_to_the_top_eV": -0.16, "rev-vdW-DF2_prefactor_over_the_top_at_300_°C_per_s": "5.7e+11", "log10_rate_constant_per_s": {"rev-vdW-DF2": [2.4, 4.1, 5.2], "r²SCAN+rVV10": [3.3, 4.8, 5.9], "optB88-vdW": [0.9, 2.8, 4.2], "RPBE": [-2.1, 0.4, 2.1], "range": [5.4, 4.4, 3.8], "range_without_RPBE": [2.4, 2.0, 1.7]}}, "backward": {"rev-vdW-DF2_zero_point_change_to_the_top_eV": -0.07, "rev-vdW-DF2_prefactor_over_the_top_at_300_°C_per_s": "1.5e+13", "log10_rate_constant_per_s": {"rev-vdW-DF2": [4.6, 6.1, 7.2], "r²SCAN+rVV10": [3.1, 4.9, 6.2], "optB88-vdW": [4.2, 5.8, 7.0], "RPBE": [8.3, 9.2, 9.9], "range": [5.2, 4.3, 3.7], "range_without_RPBE": [1.5, 1.2, 1.0]}}, "from_the_gas": {"about": "Of an ideal gas that is trapped at every collision, and then either leaves or takes this step, on 15 sites a nm². It assumes a free way to where the path begins, which may be a ready hole in the layer, so the real chance may be orders of magnitude lower.", "collisions_per_site_and_s_at_10_Pa": [12000.0, 11000.0, 10000.0], "log10_chance_per_collision_if_the_way_in_is_free": {"rev-vdW-DF2": [-6.1, -5.8, -5.5], "r²SCAN+rVV10": [-4.2, -4.2, -4.2], "optB88-vdW": [-6.0, -5.7, -5.4], "RPBE": [-20.0, -17.2, -15.2], "range": [15.8, 13.0, 11.0], "range_without_RPBE": [1.9, 1.6, 1.3]}}}, "in_rev-vdW-DF2": {"apart": {"CH3CH2OH*": "no bond to the slab", "CH2CH2OH*": "C to 1 Ir", "H*": "H to 1 Ir"}, "along_the_path": {"before": {"eV_against_the_top_on_the_structures_mesh": -1.05, "parting_C1–H3_Å": 1.1, "bonded": "no bond to the slab"}, "top": {"eV_against_the_top_on_the_structures_mesh": 0.0, "parting_C1–H3_Å": 1.48, "bonded": "C to 1 Ir; H to 2 Ir"}, "after": {"eV_against_the_top_on_the_structures_mesh": -0.46, "parting_C1–H3_Å": 2.59, "bonded": "C to 1 Ir; H to 2 Ir"}}, "at_the_top": {"bonds_to_the_slab_Å": {"C1–Ir(s)": [2.35], "H3–Ir(s)": [1.73, 1.97]}, "own_bonds_Å": {"C1–H2": 1.09, "C1–H4": 1.1, "C1–C5": 1.52, "C5–H6": 1.11, "C5–H7": 1.11, "C5–O8": 1.43, "O8–H9": 0.99}, "bader_charge_e": -0.08, "bader_charges_e": {"C1": -0.16, "H2": 0.07, "H3": 0.03, "H4": 0.02, "C5": 0.51, "H6": 0.01, "H7": -0.01, "O8": -1.08, "H9": 0.52}, "work_function_eV": {"the_layer_alone": 3.1, "with_it": 3.17}, "wavenumbers_cm-1": "813i 86 114 151 170 245 365 406 485 512 741 878 941 1023 1058 1123 1185 1323 1352 1384 1409 1560 2844 2911 2969 3061 3290", "to_the_nearest_spectators_Å": ["H2–N(l) 2.19", "H4–H(l) 2.41", "O8–H(l) 2.56"], "structure_Å": "C1 0.00 0.00 2.33; H2 1.08 0.04 2.48; H3 -0.92 0.01 1.19; H4 -0.37 -0.99 2.64; C5 -0.73 1.10 3.08; H6 -0.57 2.07 2.56; H7 -0.33 1.19 4.11; O8 -2.13 0.85 3.25; H9 -2.53 0.89 2.34; Ir(s) 0.35 0.20 0.02; Ir(s) -2.36 0.25 -0.13; N(l) 3.18 0.49 2.06; H(l) 1.19 -2.78 2.22; H(l) -2.50 3.38 3.21"}}, "notes": ["CH3CH2OH* is bound differently on the clean face (O to 1 Ir), so the two faces' values are of unlike states.", "Some of the clean face's values are from a cell of another width."], "doubts": ["The barrier to getting through the layer from the gas has no estimate here, and may be what limits this step."], "run_times": ["a search for a fragment's layers with the learned potential PET-MAD (270 atoms): 10,262 s on 16 vCPUs (AMD EPYC).", "anneals by molecular dynamics, and relaxations with a learned potential, and not DFT (210 atoms): 48 s on one shared H100.", "relaxations with a learned potential, and not DFT (210 atoms): 1 s on one shared H100.", "rev-vdW-DF2 relaxation of a slab in our DFT code, 4 runs (210 atoms): 426 to 557 s each on 16 vCPUs (AMD EPYC).", "rev-vdW-DF2 single point on a slab in our DFT code, with a search for lower electronic states, 2 runs (210 to 219 atoms): 852 to 1,086 s each on 32 vCPUs (AMD EPYC, Intel Xeon).", "a search for a fragment's poses with the learned potential PET-MAD (159 atoms): 1,469 s on 16 vCPUs (Intel Xeon).", "a search for a step's saddles with the learned potential PET-MAD, 2 runs (159 to 219 atoms): 2,416 to 2,480 s each on 16 vCPUs (AMD EPYC).", "a search for a fragment's poses among spectators with the learned potential PET-MAD (219 atoms): 1,528 s on 16 vCPUs (AMD EPYC).", "rev-vdW-DF2 search for a saddle and its ends in our DFT code, with the learned potential PET-MAD choosing the steps (219 atoms): 8,927 s on 16 vCPUs (Intel Xeon).", "r²SCAN+rVV10 single point on a slab in our DFT code, with a search for lower electronic states, 2 runs (210 to 219 atoms): 401 to 612 s each on 32 vCPUs (AMD EPYC, Intel Xeon).", "optB88-vdW single point on a slab in our DFT code, with a search for lower electronic states, 2 runs (210 to 219 atoms): 194 to 219 s each on 32 vCPUs (Intel Xeon).", "RPBE single point on a slab in our DFT code, with a search for lower electronic states, 2 runs (210 to 219 atoms): 129 to 217 s each on 32 vCPUs (AMD EPYC, Intel Xeon).", "rev-vdW-DF2 single point on a slab in our DFT code, with a search for lower electronic states (210 atoms): 254 s on 16 vCPUs (Intel Xeon).", "rev-vdW-DF2 force constants of an adsorbate by finite differences in our DFT code, 2 runs (219 atoms): 3,875 to 5,789 s each on 16 vCPUs (Intel Xeon)."]}